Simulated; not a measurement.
{"formula": "MgZnSi2P4", "space_group": "I-4", "property": "surface energy and band edges", "of": {"face": "(0 0 1)", "terminations": ["MgSi, with 2 P at 1.35 Å beneath it as cut", "2 P, with ZnSi at 1.26 Å beneath it as cut"]}, "method": {"name": "r²SCAN on a slab", "program": "dft"}, "notes": ["The cut breaks 6.6 Mg–P (2.50 Å) and 6.6 Si–P (2.25 Å) bonds per nm², for the two new faces together.", "The slab's two sides differ, so its energy and stress are their means, and any pair of numbers is in the order of the terminations.", "The slab is bare and stoichiometric. A learned potential (PET-OMat) chose its cut.", "The remaining notes are on the crystal's structure and ground state.", "The gap in r²SCAN is typically 20 to 30% too narrow, by our tests."], "caution": "Some of these results are doubtful; see the notes after them.", "values": {"mean_surface_energy_J_per_m2": null, "ionisation_energy_eV": null, "electron_affinity_eV": null}, "structure": {"cell": {"a": 5.525, "c": 10.435}, "sites": [["Mg", "2a", 0, 0, 0], ["Zn", "2c", 0, 0.5, 0.25], ["Si", "2b", 0, 0, 0.5], ["Si", "2d", 0, 0.5, 0.75], ["P", "8g", 0.2201, 0.2413, 0.6289]], "relaxed_in": "r²SCAN", "starting_structure": "a calculated one from the Open Quantum Materials Database", "slab": {"atoms": 64, "thickness_A": 20.9, "surface_cell": {"a": 5.52, "b": 11.05, "gamma": 90.0}}}, "ground_state": {"method": "r²SCAN", "program": "dft", "energy_above_hull_meV_per_atom": 16, "magnetic_order": "none"}, "notes_on_the_results": {"notes": ["As cut, the slab has an electric field inside, from a polar cut or from charge that passes between its sides, and it wasn't relaxed. Another termination of this face needn't have one. Such a field tilts a slab's levels, and makes its energy depend on its thickness. So its figures are unreliable, and none is given as a value."], "on_the_method": {"known_error": "None applies, since it gives no value."}}, "run_times": {"this_property": ["The learned potential PET-OMat, first guess at the structure, which DFT may not use (8 atoms): 7 s on 4 vCPUs (AMD EPYC).", "The learned potential PET-OMat, screening and relaxations of candidate slabs, 3 runs (at most 128 atoms): from 67 s (1 face) to 8.3 min (14 faces) on 16 vCPUs, summing to 11 min.", "r²SCAN single point, 31 runs: from 9 s (24 atoms, 16 k-points, cell with vacuum) to 4.4 min (80 atoms, 54 k-points, cell with vacuum) on 16 vCPUs, summing to 39 min.", "r²SCAN single point, 4 runs: from 11 s (8 atoms, 112 k-points) to 18 s (16 atoms, 40 k-points) on 4 vCPUs, summing to 64 s.", "r²SCAN relaxation in a fixed cell (24 atoms, 9 k-points, cell with vacuum, 6 steps): 39 s on 4 vCPUs (AMD EPYC).", "r²SCAN relaxation in a fixed cell, 11 runs (cell with vacuum): from 30 s (40 atoms, 9 k-points, 5 steps) to 4.7 min (80 atoms, 24 k-points, 9 steps) on 16 vCPUs (AMD EPYC), summing to 15 min.", "r²SCAN single point with band energies, 4 runs (cell with vacuum): from 50 s (40 atoms, 16 k-points, bands at 20 k-points) to 5.1 min (80 atoms, 54 k-points, bands at 17 k-points) on 16 vCPUs (AMD EPYC), summing to 9.6 min.", "r²SCAN single point with band energies (8 atoms, 4×4×4 k-mesh, bands at 1 k-point): 6 s on 4 vCPUs (AMD EPYC).", "HSE06 single point with band energies (8 atoms, 4×4×4 k-mesh, bands at 1 k-point): 10 s on 16 vCPUs (AMD EPYC).", "HSE06 single point, 5 runs (cell with vacuum): from 98 s (24 atoms, 4 k-points) to 30 min (48 atoms, 8 k-points) on 16 vCPUs (AMD EPYC), summing to 98 min.", "Together these used 46 vCPU-hours.", "These runs were for 7 cuts of its faces together."]}}